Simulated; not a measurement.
{"formula": "Rb2YbNb2O7", "space_group": "I4/mmm", "property": "Bader charges", "method": {"name": "r²SCAN, with Bader's analysis of the density", "program": "our DFT code", "known_error": "In our tests on over 100 crystals, our DFT code's and VASP's mean charges of an element differed by 0.01 e in the median, and by about 0.3 e at most, in perchlorates, where our DFT code's match a calculation with all the electrons."}, "notes": ["Sites are numbered by element in the order of the structure's list, and are given only where an element's atoms differ by 0.05 e or more.", "A Bader charge is not an oxidation state: in a salt it's usually smaller, and in an alloy it also counts how the atoms share the space.", "Our own script averages the atoms' charges, and gives any maximum of the density on a bond between two like atoms of a non-metal or metalloid to those atoms.", "Electrons between the atoms, as in an electride, count as an atom's unless the density has a maximum there.", "The values leave out spin–orbit coupling.", "The remaining notes are on the crystal's structure and ground state.", "r²SCAN binds trivalent Yb too weakly, by about 0.6 eV for each Yb atom beyond its usual error, and divalent YbCl₂ by 0.4, in our tests against measurement. It also puts Yb's filled 4f levels too high, which narrows the gap of a compound of divalent Yb or closes it.", "Without a U, r²SCAN can turn an insulating oxide or halide with moments into a metal.", "r²SCAN can give a metal moments that are too large, or that the real one lacks, and can choose the wrong order."], "caution": "The crystal's structure or ground state is in some doubt; see the notes after the results.", "structure": {"cell": {"a": 3.992, "c": 22.347}, "sites": [["Rb", "4e", 0, 0, 0.1917], ["Yb", "2a", 0, 0, 0], ["Nb", "4e", 0, 0, 0.4085], ["O", "2b", 0, 0, 0.5], ["O", "4e", 0, 0, 0.3255], ["O", "8g", 0, 0.5, 0.0802]], "relaxed_in": "r²SCAN", "starting_structure": "a calculated one from the Alexandria database"}, "values": {"mean_charges_e": {"Rb": 0.85, "Yb": 1.86, "Nb": 2.8, "O": -1.31}, "charges_of_unlike_sites_e": {"O1": -1.36, "O2": -1.25, "O3": -1.32}, "mean_basin_volumes_Å3": {"Rb": 24.3, "Yb": 14.4, "Nb": 9.0, "O": 13.9}}, "ground_state": {"method": "r²SCAN", "program": "our DFT code", "energy_above_hull_meV_per_atom": 24, "magnetic_order": "ferromagnetic", "kind_of_order_is_decided_in_this_method": false}, "notes_on_the_results": {"notes": ["The remaining notes are on the crystal's structure and ground state.", "Another structure of this formula, one built by analogy with a form of Rb₂LaNb₂O₇, in space group Cmcm, lies 19 meV per atom below the crystal.", "The magnetic order is undecided, since the lowest states are too close to rank with confidence.", "Spin–orbit coupling takes the ground state's density of states at the Fermi level from 0.46 to 0.63 per eV per atom. So large a change may come from a sharp peak, and is then unreliable.", "Spin–orbit coupling takes the ground state's largest spin moment from 0.28 to 0.18 μB."]}, "run_times": {"this_property": ["Our DFT code, r²SCAN single point with Bader charges (12 atoms, 560 k-points, spin-polarised): 99 s on 16 vCPUs (Intel Xeon)."]}}